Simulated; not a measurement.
{"title": "A matched pair for the selective deposition of Mo: MoF₆, with BuSH as the inhibitor, on Mo(110) and on Si₃N₄", "precursor": "MoF₆ [molybdenum hexafluoride]", "inhibitor": "BuSH [butanethiol]", "co-reactant": "H₂ [hydrogen]", "series": ["Selective deposition: each precursor, after BuSH [butanethiol], on two surfaces. The first is bare Mo(110), and the second is amorphous Si₃N₄ with 4.3 NH₂ and 4.3 NH per nm²", "Selective deposition: MoF₆ [molybdenum hexafluoride], after each inhibitor, on two surfaces. The first is bare Mo(110), and the second is amorphous Si₃N₄ with 4.3 NH₂ and 4.3 NH per nm²"], "method": "Plane-wave PAW DFT, on periodic slabs. Learned potentials quenched any glass and proposed the poses and paths, and r²SCAN+rVV10 refined the lowest, so it gives the structures, bond lengths and charges. The other functionals' energies are single points on those structures, with hybrids only where the slab has a gap. A lower pose or path may exist, and only a few sorts of first reaction were searched. On a layer those were up to three sorts at what is left of the surface, and one attack on the inhibitor.", "known_errors": "Such calculations failed our test of whether they predict a measured selectivity. A kinetic rule, which we fixed beforehand, turned their energies into a call of growth on one surface, on the other, or with no selectivity. It was right for 22 of 50 published cases (44%), where always saying “no selectivity” is right for 25. Of the 25 selective cases it got 6 and had 3 backwards, and it called 9 of the other 25 selective. Where all the functionals agreed it was right for 19 of 38. On 24 further cases it got 11, as does that same guess. This tests the slabs, the energies and that rule together, and says nothing of any one energy's accuracy. The simpler comparisons of rates that are given here weren't tested themselves, and neither they nor the methods' agreement should be read as a forecast of whether or where a film grows. Each surface is one small, ideal patch, which is taken to stay as it is. A rate is that of the most reactive site that was found, however scarce, so a face with few such sites can seem as reactive as one with many. Steps, grain boundaries, dirt, later reactions, the precursor's decomposition in the gas and the growth of nuclei are left out, so a ratio of first steps' rates isn't a film's selectivity. This method's transition states missed our check against measurements: r²SCAN+rVV10 put 18 of 19, mostly of small molecules on silicon and metals, lower against the gas than experiments do, and was off by 0.38 eV on average (76% of their mean size, or 3.7 decades in a rate at 250 °C), and rev-vdW-DF2 by 0.30 eV (59%). A second check judged r²SCAN+rVV10's mean errors by pass marks that we fixed beforehand. Its measurements are mostly of small molecules, and its desorptions mostly of weakly bound ones, near 200 K. The 55 free-energy barriers to desorption from metals were 22% off, mostly too high, which passes, but is no better than guessing one value for all (rev-vdW-DF2 was 30% off, mostly too low, and misses). Without Au and Ag r²SCAN+rVV10's error is 32%, which would miss. The 31 on bare oxides and graphite were 18% off, which passes (rev-vdW-DF2 was 29% off, and misses). The 20 prefactors of desorption were 1.5 decades off, mostly too high, which only just passes, but is no better than guessing one value for all. The 16 free-energy barriers to a first reaction on metals were 26% off, mostly too low, which misses (rev-vdW-DF2 was 26% off, mostly too low, and misses). The 14 free-energy barriers to a layer's decomposition on metals were 51% off, mostly too high, which misses, and is no better than guessing one value for all (rev-vdW-DF2 was 50% off, and misses). The worst was four times too high, in a perfect layer that left its fragments no free site, and 3 more layers gave no value. The 10 chances that a precursor reacts at a collision were 4.2 decades off, too high in 8, which misses, and is no better than guessing one value for all (rev-vdW-DF2 was 4.0 decades off, too high in 8, and misses). About half of those references are our estimates from the dose that saturates a face, whereas the calculation is for its best site. The 12 chances that H₂ or CH₄ reacts at a collision with a metal were 1.6 decades off, too high in 12, which passes (rev-vdW-DF2 was 1.0 decades off, too high in 10, and passes). The 43 full layers' densities were 27% off, which misses. On metals the outcome was right for 42 of 43 molecules that react on heating, and 18 of 27 that leave whole, which misses. Another 5 of its slowest cases hadn't ended. No rate was checked for a precursor of Mo, Ru or Hf, on a native oxide, or for any precursor on a layer. The Si₃N₄ slab isn't in its lowest form. The values here count from the slab as it was prepared, unless they say otherwise.", "definitions": "Energies are electronic ones, in eV, with no zero-point term. A binding energy, a top and a reaction energy count from the surface and the molecule apart, and are negative where they lie lower. A reaction's top is its highest saddle, or what stands in for one, and its products may lie higher still. Its barrier is that top above the whole molecule's bound state, as it's given. No barrier was searched between that state and the gas or a path's start, so the desorption barrier is taken as the binding's size. A reaction's values are those of the site where its path was followed, and its product may lie lower at another. A table of the fastest reaction's rates takes each method's own fastest at each temperature. But on a layer each reaction's way in from the gas was followed too, and gives the top where it's the harder step. A layer's loss counts from the intact layer, with any co-reactant apart. It's that of one of the better-held molecules, so a weaker one may go sooner, and the last ones later. A method that has no value for it is given r²SCAN+rVV10's in the fates. Those and the uptakes are a freshly dosed layer's, before any co-reactant. A star marks what is bound to the surface, and ·H a molecule or ligand that has taken up a hydrogen.", "rates": {"about": "Rates are by transition-state theory, from each named method's energies on r²SCAN+rVV10's structures, with a value for each temperature. The spread is the range of the methods' logarithms. rev-vdW-DF2 and optB88-vdW are close kin, so their agreement shows little. Gases are ideal, with their translation, rigid rotation, symmetry number and spin. Calculated vibrations are r²SCAN+rVV10's harmonic ones, of the whole molecule and of the surface's light atoms that it engages. A small imaginary one counts as real, and any under 50 cm⁻¹ is raised to that. Vibrations from the clean face are r²SCAN+rVV10's harmonic ones for the same sort of state without the inhibitor, so they leave out any entropy that crowding takes. Estimated vibrations come from a rule of ours, which turns a gas's rigid motions into soft vibrations and is fitted to calculated ones, so their prefactors are only typical ones. On 919 calculated states, most of them outside that fit, it misses the free energy's thermal part by 12% on average (about 13-fold in a rate at 280 °C), and by far more with bulky ligands, so it's shifted to match a like calculated state where there is one. Every site is taken to cover 0.2 nm², to match the calculated one, to ignore its neighbours and to trap each molecule that strikes it while it's empty. Desorption follows from that by detailed balance. “At once” marks a constant over kT/h, about 10¹³ s⁻¹, where this theory fails and no spread is given. A reaction's rate is how fast an unreacted site is converted for good, if that were its only reaction. A product can fall back until its by-product leaves, or until a further step uses it up, which is assumed to take a second. Only the time that a site spends unreacted is counted, so a rate can exceed that step's. A reaction with no barrier, whose product lies below the bound molecule, is taken straight from the gas, with no wait as that molecule, so its rate is an upper limit. A layer's group that leaves as a molecule counts as lost only once it's in the gas. An H atom that splits off an arriving molecule on a metal is assumed not to return. The rate includes the wait for a molecule, so it can't exceed the collisions, and methods that all reach that limit may still differ on the barrier. Tunnelling, other conformers and a weakly bound molecule's free gliding are left out, so the spread isn't the whole error. These are single steps on an ideal face, and not rates of growth.", "celsius": [250, 400, 550], "pressures_Pa": {"precursor": 10, "inhibitor": 100, "co-reactant": 100}}, "surfaces": {"Mo(110)": {"is": "bare Mo(110)", "work_function_eV": {"r²SCAN+rVV10": 4.74}}, "Si₃N₄": {"is": "amorphous Si₃N₄ with 4.3 NH₂ and 4.3 NH per nm²", "note": "This is one patch of 1.2 nm² of one glass, whose sites differ from each other and from other patches'. Its top has tetrahedra that share an edge, which may be unusually reactive.", "slab's_band_edges_from_the_vacuum_eV": {"r²SCAN+rVV10": {"highest_filled": -4.53, "lowest_empty": -0.76}, "HSE06-D3(BJ)": {"highest_filled": -5.15, "lowest_empty": -0.75}}}}, "precursor_on_the_clean_surfaces": {"Mo(110)": {"cell": "1.12 nm², 64 atoms before the gas, 3×3 k-points and 570 eV", "whole_molecule": {"held_by": "4 bonds between its F and the face's Mo and 2 bonds between its Mo and the face's Mo", "shortest_distances_Å": {"its F to the face's Mo": 2.07, "its Mo to the face's Mo": 3.21}, "its_most_stretched_bond": "Mo–F, by 13%", "bader_charge_of_the_bound_molecule_e": -1.64, "binding_energy_eV": {"r²SCAN+rVV10": -3.39, "rev-vdW-DF2": -2.59, "optB88-vdW": -2.79, "spread": "0.80 eV (24%)"}, "vibrations": "calculated", "desorption": {"log10_prefactor_per_second_at_400_C": 15.7, "log10_rate_constant_per_second": {"r²SCAN+rVV10": [-15.9, -8.8, -4.3], "rev-vdW-DF2": [-8.1, -2.8, 0.6], "optB88-vdW": [-10.0, -4.3, -0.7], "spread": [7.8, 6.0, 4.9]}}}, "fastest_reaction_by_r²SCAN+rVV10_at_400_C": {"equation": "MoF₆ → MoF₄* + F* + F*", "doubts": ["Some of these results are doubtful; see the notes after them."], "sort": "a reaction in which its Mo–F bond parts", "bader_charge_of_the_gas's_atoms_at_its_end_e": -3.02, "reaction_energy_eV": {"r²SCAN+rVV10": -6.16, "rev-vdW-DF2": -5.26, "optB88-vdW": -5.4, "spread": "0.90 eV (15%)"}, "vibrations": "calculated", "notes_on_the_results": {"doubts": ["No barrier was found on the path to its product, so its rate is an upper limit.", "Its reaction energy is that of a lower form of the product, to which no way was calculated."]}}, "other_reactions": [{"equation": "MoF₆ → MoF₄* + F* + F*, in which further bonds part too", "doubts": ["Some of these results are doubtful; see the notes after them."], "r²SCAN+rVV10": {"reaction_energy_eV": -6.08}, "notes_on_the_results": {"doubts": ["Bonds other than its own changed too, and the energies include that.", "Its reaction energy is that of a lower form of the product, to which no way was calculated."]}}]}, "Si₃N₄": {"cell": "1.16 nm², 105 atoms before the gas, 1×1 k-points and 570 eV", "whole_molecule": {"held_by": "1 bond between its Mo and the face's N and 4 hydrogen bonds between its F and the face's H", "shortest_distances_Å": {"its Mo to the face's N": 2.32, "its F to the face's H": 2.12}, "bader_charge_of_the_bound_molecule_e": -0.38, "binding_energy_eV": {"r²SCAN+rVV10": -1.23, "rev-vdW-DF2": -0.95, "optB88-vdW": -1.14, "HSE06-D3(BJ)": -1.15, "spread": "0.28 eV (23%)"}, "vibrations": "calculated", "desorption": {"log10_prefactor_per_second_at_400_C": 17.3, "log10_rate_constant_per_second": {"r²SCAN+rVV10": [7.0, 9.3, 10.8], "rev-vdW-DF2": [9.7, 11.4, 12.5], "optB88-vdW": [7.9, 10.0, 11.3], "HSE06-D3(BJ)": [7.8, 9.9, 11.3], "spread": [2.7, 2.1, 1.7]}}}, "fastest_reaction_by_r²SCAN+rVV10_at_400_C": {"equation": "N–H* + MoF₆ → N–MoF₅* + HF", "doubts": ["Some of these results are doubtful; see the notes after them."], "sort": "exchange of its F with the face's N–H", "lengths_at_its_top_Å": {"N–H, parting": 1.43, "Mo–F, parting": 1.9, "Mo–N, forming": 2.2}, "reaction_energy_with_the_by_product_in_the_gas_eV": {"r²SCAN+rVV10": -0.37, "rev-vdW-DF2": -0.33, "optB88-vdW": -0.47, "HSE06-D3(BJ)": -0.64, "spread": "0.31 eV (84%)"}, "desorption_barrier_of_the_by_product_eV": {"r²SCAN+rVV10": 0.44, "rev-vdW-DF2": 0.39, "optB88-vdW": 0.44, "HSE06-D3(BJ)": 0.35, "spread": "0.09 eV (20%)"}, "vibrations": "calculated", "log10_prefactor_per_second_at_400_C": 12.1, "notes_on_the_results": {"doubts": ["Another proposed path, which might be lower, came to nothing in DFT."]}}, "other_reactions": [{"equation": "MoF₆ → MoF₅* + F*, opening one of the face's Si–N bonds", "r²SCAN+rVV10": {"reaction_energy_eV": -1.85}, "notes_on_the_results": {"doubts": ["At 400 °C its product mostly falls back."]}}]}}, "inhibitor_on_the_clean_surfaces": {"Mo(110)": {"cell": "1.12 nm², 64 atoms before the gas, 3×3 k-points and 510 eV", "whole_molecule": {"held_by": "2 bonds between its S and the face's Mo", "shortest_distances_Å": {"its S to the face's Mo": 2.42}, "bader_charge_of_the_bound_molecule_e": -0.24, "binding_energy_eV": {"r²SCAN+rVV10": -2.05, "rev-vdW-DF2": -1.85, "optB88-vdW": -1.84, "spread": "0.21 eV (10%)"}, "vibrations": "calculated", "desorption": {"log10_prefactor_per_second_at_400_C": 17.8, "log10_rate_constant_per_second": {"r²SCAN+rVV10": [-0.9, 3.3, 5.9], "rev-vdW-DF2": [1.0, 4.8, 7.1], "optB88-vdW": [1.1, 4.9, 7.2], "spread": [2.0, 1.6, 1.3]}}}, "fastest_reaction_by_r²SCAN+rVV10_at_400_C": {"equation": "BuSH → C₄H₉S* + H*", "sort": "a reaction in which its S–H bond parts", "lengths_at_its_top_Å": {"S–H, parting": 1.41}, "bader_charge_of_the_gas's_atoms_at_its_end_e": -1.1, "vibrations": "calculated and estimated", "log10_prefactor_per_second_at_400_C": 12.4}, "other_reactions": [{"equation": "BuSH → SBu* + H*, by S–H scission"}, {"equation": "BuSH → C₄H₉S* + H*, by C–H scission"}]}, "Si₃N₄": {"cell": "1.16 nm², 105 atoms before the gas, 1×1 k-points and 510 eV", "whole_molecule": {"held_by": "1 hydrogen bond between its H and the face's N and 1 hydrogen bond between its S and the face's H", "shortest_distances_Å": {"its H to the face's N": 2.03, "its S to the face's H": 2.5}, "bader_charge_of_the_bound_molecule_e": -0.04, "binding_energy_eV": {"r²SCAN+rVV10": -0.77, "rev-vdW-DF2": -0.71, "optB88-vdW": -0.87, "HSE06-D3(BJ)": -0.88, "ωB97M-V": -0.77, "spread": "0.17 eV (22%)"}, "vibrations": "calculated", "desorption": {"log10_prefactor_per_second_at_400_C": 17.1, "log10_rate_constant_per_second": {"r²SCAN+rVV10": [10.9, 12.3, 13.2], "rev-vdW-DF2": [11.5, 12.8, "at once"], "optB88-vdW": [9.9, 11.6, 12.6], "HSE06-D3(BJ)": [9.8, 11.5, 12.5], "ωB97M-V": [10.9, 12.3, 13.2], "spread": [1.7, 1.3, null]}}}, "fastest_reaction_by_r²SCAN+rVV10_at_400_C": {"equation": "NH₂* + BuSH → SBu* + NH₃", "sort": "condensation of its S–H with the face's N–H group", "lengths_at_its_top_Å": {"S–H, parting": 2.42, "H–N, forming": 1.02, "Si–S, forming": 2.84}, "reaction_energy_with_the_by_product_in_the_gas_eV": {"r²SCAN+rVV10": -0.19, "rev-vdW-DF2": -0.22, "optB88-vdW": -0.29, "HSE06-D3(BJ)": -0.34, "ωB97M-V": -0.2, "spread": "0.15 eV (79%)"}, "the_same_with_the_product_settled_to_a_lower_form_which_the_rates_do_not_use_eV": {"r²SCAN+rVV10": -0.32, "rev-vdW-DF2": -0.33, "optB88-vdW": -0.42, "HSE06-D3(BJ)": -0.46, "ωB97M-V": -0.36, "spread": "0.14 eV (44%)"}, "desorption_barrier_of_the_by_product_eV": {"r²SCAN+rVV10": 0.54, "rev-vdW-DF2": 0.51, "optB88-vdW": 0.57, "HSE06-D3(BJ)": 0.56, "ωB97M-V": 0.55, "spread": "0.06 eV (11%)"}, "vibrations": "calculated", "log10_prefactor_per_second_at_400_C": 11.5}, "other_reactions": [{"equation": "BuSH → SBu* + H*, by S–H scission, opening one of the face's Si–N bonds", "notes_on_the_results": {"doubts": ["At 400 °C its product mostly falls back."]}}]}}, "inhibitor_layers": {"Mo(110)": {"form": "a layer of C₄H₉S from BuSH, held by S–Mo bonds (BuSH → C₄H₉S* + ½ H₂)", "molecules_in_the_cell": 9, "molecules_per_nm2": 5.9, "height_Å": 7.8, "bonds_to_the_face": {"S–Mo": {"for_each_molecule": 3.0, "mean_Å": 2.52}}, "share_of_the_face_hidden_from_above": 1.0, "widest_opening_from_above_Å": 0.0, "widest_opening_with_one_missing_Å": 0.5, "energy_of_adding_the_first_eV": {"r²SCAN+rVV10": -3.02, "rev-vdW-DF2": -2.81, "optB88-vdW": -2.8, "spread": "0.22 eV (7%)"}, "loss_by_heat": {"equation": "C₄H₉S* → C₄H₉* + S*", "doubts": ["Some of these results are doubtful; see the notes after them."], "reaction_energy_eV": {"r²SCAN+rVV10": -0.21, "rev-vdW-DF2": -0.24, "optB88-vdW": -0.14, "spread": "0.10 eV (48%)"}, "vibrations": "calculated and estimated", "notes_on_the_results": {"doubts": ["By r²SCAN+rVV10 at 400 °C its product mostly falls back, so its rate of crossing is an upper limit on its decomposing by this path.", "In C₄H₉S* → C₄H₉* + S* nothing was followed to the gas. Its products were reached by no joined path, and may still lie far above their lowest places. So the molecule may decompose nearly as fast as it crosses that top.", "Its reaction energy is that of a lower form of the product, to which no way was calculated.", "The layer is crowded, in that its weakest molecule gains 0.7 eV less than a lone one in r²SCAN+rVV10. Any one molecule's loss can relieve that, so a fast loss may only thin the layer."]}}, "loss_by_H₂": {"equation": "C₄H₉S* + H₂ → BuSH + H*", "doubts": ["Some of these results are doubtful; see the notes after them."], "reaction_energy_with_the_by_product_in_the_gas_eV": {"r²SCAN+rVV10": 1.88, "rev-vdW-DF2": 1.78, "optB88-vdW": 2.0, "spread": "0.22 eV (12%)"}, "vibrations": "calculated", "log10_rate_per_molecule_per_second": {"r²SCAN+rVV10": [-10.2, -4.6, -2.1], "rev-vdW-DF2": [-7.8, -3.8, -1.6], "optB88-vdW": [-9.7, -5.4, -2.9], "spread": [2.4, 1.6, 1.3]}, "notes_on_the_results": {"doubts": ["Its saddle is that of one stage of the reaction, and wasn't joined to the reactants and the product, so a higher one may lie on the way.", "The saddle relaxes back to a split H₂, whose energy is known only in r²SCAN+rVV10. The other methods' rates shift that by their median difference in 35 like losses on this face.", "This is of H₂'s binding. No bound state of the whole molecule was found.", "The layer is crowded, in that its weakest molecule gains 0.7 eV less than a lone one in r²SCAN+rVV10. Any one molecule's loss can relieve that, so a fast loss may only thin the layer."]}}}, "Si₃N₄": {"height_Å": 4.0, "bonds_to_the_face": {"S–Si": {"for_each_molecule": 1.0, "mean_Å": 2.16}}, "share_of_the_face_hidden_from_above": 0.75, "widest_opening_with_one_missing_Å": 5.9, "face's_protons_left_in_the_cell": {"N–H": 9}, "energy_of_adding_the_first_eV": {"r²SCAN+rVV10": -0.42, "rev-vdW-DF2": -0.42, "optB88-vdW": -0.54, "HSE06-D3(BJ)": -0.61, "ωB97M-V": -0.45, "spread": "0.19 eV (45%)"}, "notes_on_the_results": {"doubts": ["By r²SCAN+rVV10 this form wouldn't be taken up in 100 s at 100 Pa and then stay for a second, between 100 and 300 °C, so the layer may not form."]}}}, "precursor_on_a_full_layer": {"Mo(110)": {"note": "These take the layer as given, though r²SCAN+rVV10 doesn't show it to stay at 250 or 400 or 550 °C.", "cell": "1.54 nm², with 214 atoms in the slab and its layer, 2×2 k-points and a cutoff of 570 eV", "doubts": ["Some of these results are doubtful; see the notes after them."], "whole_molecule": {"held_by": "the charge that it has traded with the surface, with no bond or hydrogen bond, going by distances", "shortest_distances_Å": {"its F to an inhibitor's H": 2.29}, "height_of_its_Mo_above_the_undisturbed_layer's_highest_heavy_atom_Å": 2.9, "bader_charge_of_the_bound_molecule_e": -0.71, "binding_energy_eV": {"r²SCAN+rVV10": -1.55, "rev-vdW-DF2": -1.27, "optB88-vdW": -1.42, "spread": "0.28 eV (18%)"}, "vibrations": "estimated", "desorption": {"log10_prefactor_per_second_at_400_C": 15.3, "log10_rate_constant_per_second": {"r²SCAN+rVV10": [1.8, 4.8, 6.7], "rev-vdW-DF2": [4.4, 6.9, 8.4], "optB88-vdW": [3.0, 5.8, 7.5], "spread": [2.6, 2.1, 1.7]}}}, "notes_on_the_results": {"doubts": ["The bound precursor is partly or wholly an ion, with no bond to the face or the layer. Such ions repel, so this binding holds only for about one to a cell, and doesn't show that they would fill the sites. No hybrid checked that transfer of charge, which semilocal functionals tend to overstate."]}}, "Si₃N₄": "It wasn't calculated, since this layer isn't shown to stay at any of these temperatures, by any of the methods."}, "precursor_on_a_layer_with_one_molecule_missing": {"Si₃N₄": "It wasn't calculated, since this layer isn't shown to stay at any of these temperatures, by any of the methods."}, "comparison": {"about": "These are calculated steps on ideal slabs, and no forecast of whether or where a film grows, even where the methods agree. A rule that we built on such steps called 22 of 50 published cases of selective deposition rightly (44%), where always saying “no selectivity” gets 25. What follows comes from the same states as the rates above. The precursor's uptake is how often an empty site gains it for at least a second. Where the bound molecule stays that long, every collision is assumed to count, less any that a calculated saddle before that state turns back. Otherwise it's the collisions times the chance of its likeliest reaction that leaves its central atom there. It has a range where a product can fall back or carry that atom off, or where the whole molecule, if it ignored its neighbours, would fill most sites but leaves within a second, as the further step that uses that state up takes a second or no time. Where r²SCAN+rVV10 has a by-product leave within that second, its calculated exit is the further step, and gives no range. By our own criterion the inhibitor stays where a lone molecule takes the layer's form within 100 s at 100 Pa, and then can't return to the gas within a second. A form that loses an H to a metal, or an acidic one to a bare metallic nitride's N or a metal's adsorbed O (whose hop to the metal is assumed), stays instead unless it's over 0.2 eV uphill in free energy, with that H adsorbed or gone as H₂ at 0.1 Pa, and always where we lack the H's energy. The layer is then taken to be complete, unless heat removes one of its molecules, or takes one over the top of a scission on a metal (other than a β hydrogen's), within a second, which may only thin it, and the precursor then has no rate. Nor has it where a form that wouldn't last crosses such a top, or loses one of two fragments other than H, sooner than it returns to the gas. Otherwise, where no form stays the surface is taken to be clean, though a few molecules may still break there, and where only another form does, whose layer wasn't calculated, the precursor has no rate. A layer is full by our own cut-off on what a further molecule gains, and a missing molecule's site is as it was before the inhibitor came. Further bonds, cross-links and reactions of a molecule's leftover ligands are left out, and only a few sorts of loss were searched. A form that has given off a by-product is assumed not to return, though on a hydroxylated oxide it might, by taking a neighbouring OH's proton.", "the_inhibitor's_fate": {"Mo(110)": {"r²SCAN+rVV10": ["thins or decomposes", "thins or decomposes", "thins or decomposes"], "rev-vdW-DF2": ["thins or decomposes", "thins or decomposes", "thins or decomposes"], "optB88-vdW": ["thins or decomposes", "thins or decomposes", "thins or decomposes"]}, "Si₃N₄": {"r²SCAN+rVV10": ["reacts too slowly to stay", "reacts too slowly to stay", "reacts too slowly to stay"], "rev-vdW-DF2": ["reacts too slowly to stay", "reacts too slowly to stay", "reacts too slowly to stay"], "optB88-vdW": ["reacts too slowly to stay", "reacts too slowly to stay", "reacts too slowly to stay"], "HSE06-D3(BJ)": ["reacts too slowly to stay", "reacts too slowly to stay", "reacts too slowly to stay"], "ωB97M-V": ["reacts too slowly to stay", "reacts too slowly to stay", "reacts too slowly to stay"]}}, "log10_of_the_precursor's_uptake_on_Mo(110)_over_that_on_Si₃N₄": {"without the inhibitor": {"r²SCAN+rVV10": [0.2, 1.0, 1.7], "rev-vdW-DF2": [2.2, 2.9, 3.3], "optB88-vdW": [0.5, 1.8, "1.4 to 2.4"], "spread": [2.0, 1.9, 1.9]}}, "at_400_C": {"without the inhibitor": "By r²SCAN+rVV10, on Mo(110) the precursor binds by 3.4 eV and stays, and is assumed to be taken up at every collision, which is an upper limit, as any barrier on its way in is left out. On Si₃N₄ the precursor is taken up by reacting (N–H* + MoF₆ → N–MoF₅* + HF), at about 10^3 s⁻¹. Its calculated uptake is at least tenfold faster on Mo(110) by all 3 methods. It's over 1 s⁻¹ on both by all 3 methods."}}, "run_times": {"about": "Measured hours of all the calculations that this pair draws on, most of which other records share. A card is a GPU.", "programs": ["dft", "dft", "PET-MAD-S 1.6.0", "dft-python", "simple-dftd3 1.7"], "r²SCAN+rVV10": {"core_hours": 2817.53}, "rev-vdW-DF2": {"core_hours": 260.93}, "optB88-vdW": {"core_hours": 265.93}, "HSE06-D3(BJ)": {"core_hours": 1.07, "card_hours": 0.12}, "ωB97M-V": {"core_hours": 0.56, "card_hours": 0.12}, "searches, and other runs": {"core_hours": 790.2, "card_hours": 0.28}}}